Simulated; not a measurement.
{"formula": "KPdSn", "space_group": "C2/m", "property": "optical response and colour of a metal", "method": {"name": "r²SCAN", "program": "dft", "known_error": "In our tests on 21 metals, its reflectance near 633 nm missed the measured one by 4 percentage points in the median, but by 19 to 28 in copper, TiN and AuAl₂, and in an earlier test by 38 in VN."}, "notes": ["The spectrum is that of independent particles, without local fields or spin–orbit coupling. The free electrons' damping isn't calculated, but taken as 0.1 eV. The transitions between bands are smeared by 0.1 eV, and their lifetimes, which would smooth peaks and dips, are left out.", "A reflectance is a flat surface's at normal incidence, and the colour is that of its mirror reflection in daylight. They and ε are means over polarisations. The film is free-standing and has that mean ε, and the sunlight is AM1.5G. The sphere is far smaller than the wavelength, and a value for a range is a mean over photon energy.", "The lowest plasmon is taken as the first energy at which ε₁ rises through zero with an ε₂ under 2, or under 5 if that zero is sharp. The strongest peak of energy loss can lie far higher. Over 8 eV ε₁ often grazes zero, so the plasmon can be many eV wide, and another zero could have counted. Its energy hasn't been tested against measurement."], "values": {"unscreened_plasma_energy_of_free_electrons_eV": 2.99, "least_unscreened_plasma_energy_over_polarisations_eV": 0.32, "polarisation_of_plasmon_and_onset": "in the direction in which the crystal conducts best", "lowest_plasmon_eV": 8.39, "interband_onset_eV": 0.31, "reflectance_percent": {"450 nm": 48, "550 nm": 52, "633 nm": 52, "650 nm": 52}, "permittivity_at_633_nm": {"ε1": -2.6, "ε2": 13}, "interband_ε2": {"0.5 eV": 23, "0.75 eV": 12, "1 eV": 14, "1.25 eV": 12, "1.5 eV": 19, "2 eV": 12, "3 eV": 5.9, "5 eV": 4.1}, "plasmonic_quality_−ε1/ε2_at_633_nm": 0.2, "colour_CIELAB": {"L*": 77, "a*": 0, "b*": 4, "C*": 4}, "sunlight_absorbed_by_an_opaque_piece_percent": 51, "daylight_through_a_10_nm_film_percent": 40, "width_of_hyperbolic_range_eV": 0.17, "absorption_of_a_small_sphere_in_water_um2_per_um3": {"400 to 700 nm": 27, "700 to 1350 nm": 5.5}, "mean_interband_ε2_from_800_to_2500_nm": 16}, "structure": {"cell": {"a": 6.547, "b": 7.144, "c": 7.615, "beta": 93.06}, "sites": [["K", "4i", 0.2419, 0, 0.339], ["Pd", "4g", 0, 0.2093, 0], ["Sn", "4i", 0.2855, 0, 0.8598]], "relaxed_in": "r²SCAN", "starting_structure": "a guess, made by putting other elements into another crystal's structure, and relaxing or resizing it with learned potentials"}, "ground_state": {"method": "r²SCAN", "program": "dft", "energy_above_hull_meV_per_atom": 0, "magnetic_order": "none"}, "notes_on_the_results": {"notes": ["The free electrons' plasma energy is 2.99 eV (3.8 along b, 3.5 along a and 0.3 perpendicular to the ab plane). The plasmon is given for light polarised in the direction in which the crystal conducts best. That polarisation's ε₁ first rises through zero at 0.79 eV, but with an ε₂ of 20 that is too damped to count as a plasmon. The lowest zero that is sharp, or has little loss, is the plasmon at 8.39 eV.", "Up to 8 eV, the mean ε₂ of the transitions between bands has local peaks of 26 at 0.6 eV and 20 at 1.6 eV. For light polarised in the direction in which the crystal conducts best, the ε₂ of the transitions between bands first reaches 1 at 0.31 eV. A clear window, in which it stays under 1 just above the plasmon, is looked for only where the plasmon lies under 5 eV.", "At 633 nm, by axis, ε is −9.1 + 11i along b, −5.5 + 19i at 10° from a and 6.8 + 8.4i at 13° from c. Depending on the polarisation, the reflectance runs from 32 to 65%, a contrast of 33 points.", "The absorption of a small sphere of it in water has no strong, clear peak between 0.5 and 5 eV, but rises to 83 μm² per μm³ by 5 eV. The sphere's plasmon needs ε₁ near −3.5 and a small ε₂.", "From 0.3 eV, the lowest energy that is looked at, to 0.47 eV the crystal is hyperbolic: ε₁ is negative for one polarisation and positive for another, and in both larger in size than ε₂. The loss matters least at 0.32 eV, where ε is −100 + 42i along b and 12 + 0.51i along c. Its upper end is set by the negative ε₁, and just beyond it ε is −26 + 26i along b."]}, "run_times": {"this_property": ["r²SCAN single point with independent-particle optics (6 atoms, 360 k-points, 180-point k-mesh for the optics, 101 bands, k·p interpolation between the k-points): 1.9 min on 4 vCPUs (Intel Xeon)."]}}